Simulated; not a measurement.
{"formula": "Cu(BF4)F", "space_group": "P4/n", "property": "altermagnetism and spin splitting", "method": {"name": "r²SCAN+U (U = 3 eV on Cu)", "program": "dft", "known_error": "Its classing of a given order agreed with a second analysis for all 137 antiferromagnets in our tests, so it is as sure as the calculated order and structure."}, "notes": ["The remaining notes are on the crystal's structure and ground state.", "In our tests on five chlorides and bromides, the gap in r²SCAN with a U was up to 1.5 eV too narrow. We have tested no fluoride, whose gap may be several eV too narrow.", "r²SCAN+U can choose the wrong magnetic order, or give one to a crystal that really has none."], "structure": {"origin_choice": 2, "cell": {"a": 6.358, "c": 3.749}, "sites": [["Cu", "2c", 0.25, 0.25, 0.1995], ["B", "2a", 0.25, 0.75, 0], ["F", "2c", 0.25, 0.25, 0.6999], ["F", "8g", 0.0782, 0.69, 0.7889]], "relaxed_in": "r²SCAN+U (U = 3 eV on Cu)", "starting_structure": "a guess, made by putting other elements into another crystal's structure, and relaxing or resizing it with learned potentials"}, "values": {"is_altermagnet": false, "largest_spin_moment_within_a_sphere_μB": 0.81}, "ground_state": {"method": "r²SCAN+U", "program": "dft", "energy_above_hull_meV_per_atom": 11, "magnetic_order": "antiferromagnetic"}, "notes_on_the_results": {"notes": ["In the calculated order, spins are opposed in all of the Cu–Cu pairs at 3.75 Å and in half at 4.74 Å. The real crystal's pattern can be another.", "It isn't an altermagnet, since a translation takes one spin's atoms to the other's, which makes the two spins' bands the same at every k-point. None of the orders that were searched is one.", "The remaining notes are on the crystal's structure and ground state.", "The crystal lies 11 meV per atom above another structure of this formula, one from Alexandria in space group C2/c."]}}